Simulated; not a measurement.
{"formula": "Ba2RuF8", "space_group": "C2/m", "property": "surface energy and band edges", "of": {"face": "(1 1 0)", "termination": "F, with Ba at 0.46 Å beneath it as cut"}, "method": {"name": "r²SCAN on a slab, with HSE06 for the band edges that are marked so", "program": "dft", "known_error": "Magnets with a gap are untested, and on ten faces of other crystals ionisation energies were on average 0.8 eV too low in r²SCAN and 0.4 eV off in HSE06, and up to 1.7 and 1.1 too low."}, "notes": ["The slab was started in the crystal's magnetic order, and no other was tried at the face.", "The moments are sizes, for each element's outermost atoms, however deep those lie. Each is within a sphere whose radius is about 0.4 of its atom's shortest bond, so a change in that bond at the face changes the value by that alone.", "The cut breaks 12.6 Ba–F (2.56 to 2.71 Å) bonds per nm², for the two new faces together.", "The slab's atoms weren't shaken in DFT, so any distortion that orders the orbitals at the face may have been missed. In our tests with a U on six faces whose ions have a choice of orbitals, shaking lowered two surface energies, by 12 and 23%.", "The slab is bare and stoichiometric. A learned potential (PET-OMat) chose its cut and starting positions, from which r²SCAN relaxed it, with its middle held. A reconstruction may have been missed.", "The remaining notes are on the crystal's structure and ground state.", "r²SCAN can choose the wrong magnetic order, or give one to a crystal that really has none."], "caution": "The crystal's structure or ground state is in some doubt; see the notes after the results.", "values": {"surface_energy_J_per_m2": 0.46, "ionisation_energy_eV": 5.29, "electron_affinity_eV": 4.31, "ionisation_energy_hse06_eV": 6.71, "electron_affinity_hse06_eV": 3.86, "gap_at_face_eV": 0.97, "tensile_surface_stress_averaged_over_directions_N_per_m": 1.1, "outer_atoms_move_out_from_slab_middle_A": {"F": 0.12}, "moment_within_spheres_of_topmost_atoms_μB": {"Ru": 1.14}, "their_moment_within_spheres_in_the_crystal_μB": {"Ru": 1.14}}, "structure": {"cell": {"a": 10.683, "b": 7.989, "c": 4.94, "beta": 110.08}, "sites": [["Ba", "4i", 0.3356, 0, 0.6385], ["Ru", "2a", 0, 0, 0], ["F", "4i", 0.1071, 0, 0.7702], ["F", "4i", 0.4097, 0, 0.1922], ["F", "8j", 0.1191, 0.1691, 0.2455]], "relaxed_in": "r²SCAN", "starting_structure": "a calculated one from the Alexandria database", "slab": {"atoms": 66, "thickness_A": 18.7, "surface_cell": {"a": 7.12, "b": 9.33, "gamma": 72.4}}}, "ground_state": {"method": "r²SCAN", "program": "dft", "energy_above_hull_meV_per_atom": 36, "magnetic_order": "antiferromagnetic", "kind_of_order_is_decided_in_this_method": false}, "notes_on_the_results": {"notes": ["The remaining notes are on the crystal's structure and ground state.", "The magnetic order is undecided, since the lowest states are too close to rank with confidence.", "The gap depends on the order: in r²SCAN and on the same k-points, another state, with a net moment of 2.0 μB per formula unit, has a gap that is 0.07 eV narrower.", "Without a U, the gap in r²SCAN of a compound with moments on an open d shell can be several times too narrow.", "The ground state leaves out spin–orbit coupling, which is strong on Ru, and can change or remove the moments, and with them the order and any gap."]}, "run_times": {"this_property": ["The learned potential PET-OMat, first guess at the structure, which DFT may not use (22 atoms): 15 s on 4 vCPUs (AMD EPYC).", "The learned potential PET-OMat, screening and relaxations of candidate slabs, 3 runs (at most 96 atoms): from 65 s (1 face) to 6.7 min (12 faces) on 16 vCPUs (Intel Xeon), summing to 10 min.", "r²SCAN relaxation in a fixed cell, 6 runs (spin-polarised, cell with vacuum): from 83 s (44 atoms, 12 k-points, 6 steps) to 2.0 min (66 atoms, 16 k-points, 4 steps) on 16 vCPUs (AMD EPYC), summing to 10 min.", "r²SCAN single point, 12 runs (spin-polarised): from 15 s (22 atoms, 4×4×4 k-mesh) to 1.9 min (66 atoms, 16 k-points, cell with vacuum) on 16 vCPUs, summing to 12 min.", "r²SCAN single point with band energies, 4 runs (spin-polarised): from 15 s (22 atoms, 48 k-points, bands at 1 k-point) to 2.5 min (66 atoms, 16 k-points, bands at 17 k-points, cell with vacuum) on 16 vCPUs (AMD EPYC), summing to 7.3 min.", "r²SCAN single point with band energies (22 atoms, 18 k-points, bands at 1 k-point, spin-polarised): 16 s on 4 vCPUs (AMD EPYC).", "HSE06 single point with band energies (22 atoms, 18 k-points, bands at 3 k-points, spin-polarised): 47 s on 16 vCPUs (AMD EPYC).", "HSE06 single point, 3 runs (spin-polarised, cell with vacuum): from 3.7 min (44 atoms, 6 k-points) to 5.8 min (44 atoms, 9 k-points) on 16 vCPUs (AMD EPYC), summing to 15 min.", "Together these used 15 vCPU-hours.", "These runs were for 3 cuts of its faces together."]}}